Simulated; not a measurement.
{"formula": "Sc2NiPt", "space_group": "P4/mmm", "property": "electric field gradients and quadrupole couplings", "method": {"name": "r²SCAN", "program": "our DFT code", "known_error": "These runs use's own PAW data, which differ from the ground state's."}, "notes": ["The gradients are for atoms at rest. Vzz is the tensor's principal value of largest size. A coupling is the size of eQVzz/h, for the isotope's tabulated quadrupole moment Q (Stone, IAEA, INDC(NDS)-0833, 2021).", "Spin–orbit coupling is left out, which can move the gradients at and beside Pt. In our tests it moved some heavy elements' by next to nothing, and Bi's in Bi₂Se₃ by over half.", "We haven't compared a gradient at Pt with measurement, so the known error doesn't cover it."], "caution": "Some of these results are doubtful; see the notes after them.", "values": {"sites": {"Sc": {"Vzz_1e21_V_per_m2": 0.13, "asymmetry": 0.0, "isotope": "45Sc", "quadrupole_coupling_size_MHz": 0.679, "highest_NQR_line_MHz": 0.145}, "Ni": {"Vzz_1e21_V_per_m2": 0.32, "asymmetry": 0.0, "isotope": "61Ni", "quadrupole_coupling_size_MHz": 1.25, "highest_NQR_line_MHz": 0.623}, "Pt": {"Vzz_1e21_V_per_m2": -5.32, "asymmetry": 0.0, "Vzz_axis": "along c"}}}, "structure": {"cell": {"a": 3.226, "c": 6.411}, "sites": [["Sc", "2g", 0, 0, 0.241], ["Ni", "1c", 0.5, 0.5, 0], ["Pt", "1d", 0.5, 0.5, 0.5]], "relaxed_in": "r²SCAN", "starting_structure": "a calculated one from the Open Quantum Materials Database"}, "ground_state": {"method": "r²SCAN", "program": "our DFT code", "energy_above_hull_meV_per_atom": 17, "magnetic_order": "none"}, "notes_on_the_results": {"notes": ["By Löwdin's projections in our DFT code, Pt's d orbitals hold 9.05 electrons, and dxy + dx²−y² − (dxz + dyz)/2 − dz² is +0.02, with z along the axis of Vzz. These counts move charge from anions to cations, so they compare only between sites with like neighbours, and to about 0.03 electron. A positive imbalance makes Vzz more positive, but uneven p orbitals, which aren't counted, often outweigh it.", "The gradient at Pt is what is left of large parts that cancel.", "The gradient at Ni is less sure than the known error says. In our repeats of gradients over 0.3 × 10²¹ V/m² that passed our other checks, our DFT code's and VASP's sizes differed by over a quarter at 17 of 48 sites of Ni, against 4% of the sites of most other elements.", "At Sc and Ni, a coarser mesh of k-points may change the gradient by up to a quarter, or by 0.04 × 10²¹ V/m² where it is small.", "The remaining notes are on the crystal's structure and ground state.", "Another structure of this formula, one from the Materials Project in space group Fm-3m, lies 17 meV per atom below the crystal."]}, "run_times": {"this_property": ["Our DFT code, r²SCAN single point with electric field gradients (4 atoms, 15,000 k-points): 66 s on 4 vCPUs (Intel Xeon).", "Our DFT code, r²SCAN single point with electric field gradients on a coarser k-mesh as a check (4 atoms, 5,832 k-points): 67 s on 4 vCPUs (Intel Xeon).", "Our DFT code, r²SCAN single point (4 atoms, 3,150 k-points): 39 s on 4 vCPUs (Intel Xeon).", "Together these used 11 vCPU-minutes."]}}